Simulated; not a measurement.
{"property": "adsorption energy", "adsorbate": "CH4", "adsorbate_name": "methane", "adsorbate_formula": "CH4", "surface": "bare Al(111)", "series": ["Adsorption of the hydrides of C, N, O and F on bare Al(111), changing the element", "Adsorption of the fluoromethanes on bare Al(111), changing the number of F", "Adsorption of compounds of C on bare Al(111), changing the ligands", "Adsorption of the compounds MH4 on bare Al(111), changing the central atom M", "Adsorption of CH4 on the close-packed faces of bare metals, changing the metal"], "definition": "The energy of the slab with one adsorbate, less those of the relaxed clean slab and the free adsorbate, so that a negative one means binding. It has no zero-point, thermal or spin–orbit term.", "method": "Plane-wave PAW DFT, with a dipole correction and Gaussian smearing of 0.2 eV, extrapolated to none. r²SCAN+rVV10 relaxed the slabs at a cutoff of 570 eV with a shifted 2×2 mesh, and their energies are single points with a Γ-centred 3×3 mesh. rev-vdW-DF2 and vdW-DF2 each relaxed the lowest structure and its references again, with no search of its own (so a looser form may be lower in it) and with the slab scaled to its own lattice, at 510 eV (570 for vdW-DF2). The free adsorbate is in a box, at Γ with 0.01 eV of smearing. The DFT code's cutoffs are the middle of a smooth edge, and its single points have its search for lower electronic states. The slab's runs have no spin.", "slab": "The slab was cut from the bulk crystal, with 4 atomic layers. The lowest 2 are held at the bulk's places. Its cell has 64 Al, and one adsorbate on one side, which is 0.91 per nm².", "search": "The learned potential PET-MAD with D3 and another learned potential proposed poses from 208 starts and 48 further moves. DFT took a few steps in 10 trials, and went on to relax 4. The search was for the whole molecule, and didn't look for its reactions, whose products may lie much lower. Starts were put in contact, so a barrier may lie between the gas and a structure here.", "known_errors": "Against 16 measured energies of NH₃ and small organic molecules on Cu, Ag, Au and Pt, r²SCAN+rVV10 failed our check. It missed them by 0.22 eV on average (31% of their mean), always binding too strongly, and changes between like cases by 0.22 eV (42%). The other methods' errors in the energies were 11% in rev-vdW-DF2, 34% in vdW-DF2 and 55% in RPBE (4 cases). Against the RPA on its own structures, on Cu, Ru, Mo and TiN, r²SCAN+rVV10 bound molecules more strongly by 0.42 eV on average (44%, in 38 cases), and atoms and radicals by 0.45 eV (12%, in 17). rev-vdW-DF2 did so by 21% and 13%. In 70 random cases, two searches that were at least as thorough as this one differed by over 0.05 eV in five (by up to 1.2 eV, or about 50%), and in a sixth only one of them found a minimum with the molecule whole. So a lower structure is missed in a few per cent or more. In 25 cases, 1.3 to 2 times the area moved the energy by 0.02 eV on average (1%), and 0.19 at most. On ten metallic faces two more held layers moved CO's and O's energies by 0.06 eV on average (2%), and by 0.13 at most.", "adsorption_energy_eV": {"r²SCAN+rVV10": -0.12, "rev-vdW-DF2": -0.11, "vdW-DF2": -0.13}, "agreement": "The 3 functionals agree on the sign. They span 0.02 eV, or 17% of r²SCAN+rVV10's value.", "in_r²SCAN+rVV10": {"geometry": {"about": "A bond here is a distance within 0.4 Å of the sum of two covalent radii, or 0.3 Å with H.", "binding": "No atom of it is within bonding distance of the surface, and it has no ordinary hydrogen bond.", "pair_that_comes_nearest_to_a_bond_ang": {"adsorbate C to surface Al": 3.77}, "height_of_its_lowest_C_over_the_outermost_Al_ang": 3.74, "its_most_changed_bonds_free_and_adsorbed_ang": {"C–H": [[1.087, 1.089], [1.087, 1.089], [1.088, 1.089], [1.088, 1.088]]}, "largest_move_in_the_slab_but_for_H_ang": {"Al": 0.02}, "shortest_distance_to_its_periodic_images_ang": 9.53}, "parts_of_the_energy_eV": {"straining_the_slab": 0.0, "straining_the_adsorbate": 0.0, "joining_the_two_in_those_shapes": -0.12}, "rVV10's_term_within_the_whole_eV": -0.07, "bader_charges_e": {"warning": "Some basins in these runs were ill defined or lay off the nuclei, so these charges are less sure than usual.", "net_on_the_adsorbate's_atoms": -0.02}, "dipole_of_the_free_adsorbate_debye": 0.0, "work_function_clean_and_covered_eV": [4.17, 4.12], "vibrations": {"about": "Harmonic and unscaled. The slab is fixed. Modes against the surface are rough, and those under 100 cm⁻¹ aren't listed.", "free_per_cm": [3151, 3149, 3149, 3031, 1561, 1561, 1326, 1325, 1325], "adsorbed_per_cm": [3141, 3133, 3131, 3015, 1550, 1550, 1319, 1319, 1314], "change_of_zero_point_energy_on_adsorption_eV": 0.01}, "structure": {"about": "In Å, from the slab's nearest atom, with z along the outward normal.", "cell_ang": [[11.281, 0.0, 0.0], [-5.641, 9.77, 0.0], [0.0, 0.0, 24.0]], "adsorbate": ["C -0.10 0.00 3.77", "H -1.07 -0.37 3.41", "H 0.69 -0.65 3.39", "H -0.09 -0.01 4.85", "H 0.05 1.01 3.41"], "nearest_atoms_of_the_slab": ["Al 0.00 0.00 0.00", "Al -2.82 0.00 0.02", "Al 1.41 -2.44 0.02", "Al 1.41 2.44 0.02", "Al -1.41 2.44 0.02", "Al -1.41 -2.44 0.02", "Al 2.82 0.00 0.02", "Al -4.23 -2.44 0.02", "Al 0.00 4.89 0.03", "Al 4.23 -2.44 0.03"]}}, "as_the_other_functionals_relaxed_it": {"rev-vdW-DF2": {"lattice_longer_by_percent": 1.3, "distance_from_its_C_to_Al_ang": 3.8}, "vdW-DF2": {"lattice_longer_by_percent": 2.6, "distance_from_its_H_to_Al_ang": 3.58}}, "orbital_levels_from_the_vacuum_eV": {"about": "An empty level within 1.2 eV of the vacuum is left out.", "r²SCAN+rVV10": {"free_adsorbate": {"highest_filled": -9.78}}}, "runs_below": "They are those on the slab with its adsorbate, and any that ran out of memory. The references' had like inputs, and are left out with their warnings. The first steps were stopped after six on purpose, which the DFT code can call a failure.", "run_times": ["relaxations with a learned potential, and not DFT (69 atoms): 20 s on one shared H100.", "search for poses with the learned potential PET-MAD-S 1.6.0 and D3 (69 atoms): 445 s on 16 vCPUs (AMD EPYC).", "r²SCAN+rVV10 first steps from several poses in the DFT code, 3 runs (69 atoms): 98 to 267 s each on 8 vCPUs (AMD EPYC).", "r²SCAN+rVV10 relaxation, 3 runs (69 atoms): 19 to 25 s each on 8 vCPUs (AMD EPYC).", "r²SCAN+rVV10 forces at displaced structures, for vibrations, in the DFT code (69 atoms): 776 s on 8 vCPUs (AMD EPYC).", "r²SCAN+rVV10 single point, 4 runs (69 atoms): 34 to 161 s each on 8 vCPUs (AMD EPYC, Intel Xeon).", "rev-vdW-DF2 relaxation (69 atoms): 114 s on 8 vCPUs (AMD EPYC).", "rev-vdW-DF2 single point (69 atoms): 27 s on 8 vCPUs (AMD EPYC).", "vdW-DF2 relaxation (69 atoms): 177 s on 8 vCPUs (AMD EPYC).", "vdW-DF2 single point (69 atoms): 35 s on 8 vCPUs (AMD EPYC)."]}